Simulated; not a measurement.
{"material": "amorphous Ge₂₄Te₄₈S₂₈", "family": "selector and phase-change alloys", "design": {"base": "Te", "second": "Ge", "second_percent": 24, "third": "S", "third_percent": 28, "fourth": null, "fourth_percent": 0}, "nominal_atomic_percent": {"Ge": 24.0, "S": 28.0, "Te": 48.0}, "method": "One cell of this glass, which learned potentials quenched from the melt and DFT then relaxed. One cell's values scatter about the glass's. The melts were cooled under a load, which was chosen to bring six trial glasses near their measured densities. So fast a quench leaves more disorder than a real glass has, and the composition may really crystallise or unmix. VASP then calculated the cells in r²SCAN+rVV10 at one k-point, without spin. A cell counts as relaxed if no force is over 0.15 eV/Å. A learned potential proposes how the ions follow a strain or a field, and directions in which it slides are pinned. That can leave one cell's modulus a fifth too high. The moduli are Voigt's averages, an upper bound. Neighbours are counted within 0.4 Å of the sum of their covalent radii but not across four-membered rings, and their means are over the atoms. The mean bond length averages each kind of bond's median. The formation energy is from the elements' crystals and molecules, whose runs had their own cutoff and k-meshes, with no correction. The electrons' responses are plain r²SCAN's. The spectrum is of independent electrons on a finer mesh, with the empty bands raised by HSE06's shift. Tauc's line is fitted where α is 100,000 to 400,000 per cm. The index is at 1550 nm, from that spectrum alone. The index leaves out the defects' absorption, below the Tauc gap or under 0.25 eV in r²SCAN. A nearly gapless cell's index can be a fifth from the others'.", "check_against_measurements": {"summary": "Against measurements on chalcogenide films and glasses, this method's mean error, and its root-mean-square error in a change, were: density 3% low and 4% (32 cases, and 1 with no value); Young's modulus 14% low and 20% (32 cases); index 7% high and 11% (18 cases); dielectric constant κ 4% high and 24% (8 cases, and 2 with no value); Tauc gap 22% low and 29% (27 cases). Over amorphous materials of all sorts, they were 1% high and 2% for 50 bond lengths, and 1% high and 13% for 53 coordination numbers. Between like materials the Tauc gap did no better than predicting no change. There were too few cases to judge dielectric constant κ. No formation energy or thermal conductivity was compared.", "properties": {"density": {"bar": "met", "least_change_taken_as_resolved": "10%"}, "Young's modulus": {"bar": "missed, with an error in a change of 20%, against a bar of 13% and 44% for predicting no change", "least_change_taken_as_resolved": "22%"}, "refractive index": {"bar": "missed, with an error in a change of 11%, against a bar of 3.5% and 22% for predicting no change", "least_change_taken_as_resolved": "13%"}, "mean bond length": {"bar": "missed, with an error in a change of 2.7% among films, against a bar of 2% and 22% for predicting no change", "least_change_taken_as_resolved": "4%"}, "mean coordination number": {"bar": "missed, with an error in a change of 13% (15% among films), against a bar of 10% and 69% for predicting no change", "least_change_taken_as_resolved": "17%"}}, "failed": {"Tauc gap, between like materials": "an error in a change of 29%, against a bar of 9% and 24% for predicting no change"}}, "doubts": ["Its gap in r²SCAN is under 0.25 eV on the spectrum's finer mesh, and defect levels often inflate such a cell's ε∞, which here is 9.7."], "atoms_in_the_cell": {"Ge": 24, "S": 28, "Te": 48}, "density_g_per_cm3": 4.461, "youngs_modulus_gpa": 18.87, "mean_coordination": 2.52, "mean_bond_length_angstrom": 2.495, "formation_energy_ev_per_atom": -0.077, "static_dielectric_constant": 14.67, "refractive_index": 3.184, "tauc_gap_ev": 0.989, "bulk_modulus_gpa": 12.914, "shear_modulus_gpa": 7.509, "electronic_dielectric_constant": 9.741, "hse06_gap_between_levels_at_gamma_ev": 0.623, "failures": [], "structure_from_the_learned_potential": {"cubic_cell_side_angstrom": 14.689, "positions_angstrom": {"Ge": [[6.2, 2.322, 12.954], [5.521, 11.063, 9.305], [7.054, 11.85, 6.211], [10.404, 7.078, 14.049], [11.626, 1.645, 11.051], [14.137, 8.536, 3.766], [3.738, 2.42, 4.965], [12.656, 14.237, 4.958], [12.132, 2.408, 5.113], [4.411, 5.445, 11.594], [5.77, 5.113, 5.281], [12.135, 5.639, 4.065], [10.415, 9.932, 13.536], [2.903, 13.438, 13.453], [9.93, 12.364, 4.53], [10.866, 12.508, 12.275], [11.124, 3.413, 8.357], [0.133, 4.08, 0.632], [13.089, 11.301, 3.533], [5.907, 13.993, 11.224], [9.371, 3.744, 13.484], [8.499, 12.651, 9.458], [0.678, 1.19, 13.92], [4.084, 9.972, 12.431]], "S": [[9.014, 11.61, 13.187], [8.673, 5.739, 14.276], [3.63, 4.579, 5.684], [13.396, 1.081, 6.37], [13.043, 9.852, 5.219], [5.651, 10.412, 7.167], [11.053, 11.738, 2.699], [10.271, 1.555, 9.266], [4.937, 1.294, 11.4], [7.811, 13.516, 7.509], [8.869, 10.676, 5.598], [12.333, 6.065, 14.332], [14.259, 13.168, 3.873], [13.063, 7.007, 2.578], [8.084, 14.277, 10.941], [2.837, 0.668, 14.536], [11.367, 0.854, 3.666], [8.0, 3.056, 11.847], [11.412, 12.83, 6.126], [13.388, 3.794, 3.937], [14.281, 10.09, 2.112], [4.056, 9.681, 10.164], [4.841, 13.204, 9.429], [10.432, 3.308, 6.218], [7.522, 10.774, 10.189], [10.197, 8.225, 12.11], [10.202, 8.838, 0.745], [12.323, 11.06, 13.211]], "Te": [[5.347, 12.4, 13.281], [2.32, 6.407, 8.772], [8.314, 14.278, 3.825], [1.381, 7.01, 4.498], [0.114, 8.681, 8.16], [6.397, 6.835, 7.151], [14.339, 13.956, 12.315], [6.512, 6.956, 11.251], [8.937, 2.346, 0.981], [11.765, 3.841, 12.448], [2.971, 8.69, 5.965], [12.686, 8.329, 9.933], [13.64, 3.811, 8.69], [14.032, 7.944, 13.679], [2.171, 6.797, 11.769], [13.79, 1.453, 1.173], [7.054, 0.585, 0.009], [7.051, 4.762, 8.886], [9.825, 7.002, 6.79], [0.662, 11.204, 9.279], [5.856, 8.367, 13.548], [7.154, 2.888, 5.51], [2.069, 13.735, 10.99], [4.758, 4.237, 13.905], [14.014, 1.34, 10.072], [4.525, 1.026, 7.012], [9.522, 8.039, 4.08], [1.347, 10.199, 12.797], [6.054, 5.872, 2.79], [5.98, 12.733, 4.066], [5.7, 2.315, 3.227], [1.898, 0.19, 7.348], [10.679, 9.409, 8.419], [9.686, 5.422, 3.277], [11.077, 12.361, 9.644], [2.214, 12.13, 7.167], [12.558, 6.477, 6.483], [9.854, 5.419, 9.467], [4.039, 9.338, 1.877], [1.551, 11.844, 0.288], [2.479, 3.586, 1.9], [6.433, 8.581, 3.149], [3.098, 10.749, 4.024], [1.603, 6.825, 0.079], [0.849, 3.452, 12.755], [1.586, 1.734, 3.75], [3.925, 4.125, 9.395], [11.191, 0.19, 13.169]]}}, "structure_relaxed_by_dft": {"cubic_cell_side_angstrom": 14.832, "positions_angstrom": {"Ge": [[6.227, 2.345, 13.094], [5.606, 11.164, 9.384], [6.983, 12.093, 6.29], [10.635, 7.107, 14.149], [11.813, 1.626, 11.182], [14.235, 8.575, 3.758], [3.748, 2.451, 5.027], [12.681, 14.351, 4.954], [12.222, 2.405, 5.225], [4.542, 5.504, 11.727], [5.843, 5.158, 5.39], [12.211, 5.673, 4.209], [10.561, 9.975, 13.587], [2.937, 13.619, 13.612], [9.934, 12.427, 4.631], [10.949, 12.6, 12.341], [11.263, 3.453, 8.473], [0.064, 4.053, 0.76], [13.094, 11.313, 3.544], [5.982, 14.075, 11.371], [9.471, 3.729, 13.541], [8.576, 12.821, 9.459], [0.601, 1.17, 14.092], [4.268, 10.002, 12.506]], "S": [[9.11, 11.615, 13.191], [8.974, 5.717, 14.555], [3.694, 4.594, 5.818], [13.523, 1.005, 6.375], [13.224, 9.91, 5.277], [5.418, 10.767, 7.199], [10.984, 11.628, 2.812], [10.387, 1.626, 9.45], [4.989, 1.217, 11.557], [7.798, 13.763, 7.582], [8.808, 10.843, 5.797], [12.617, 6.143, 14.407], [14.157, 13.278, 3.679], [13.084, 7.017, 2.657], [8.166, 14.328, 11.074], [2.79, 0.696, 14.734], [11.377, 0.901, 3.752], [7.995, 3.105, 11.94], [11.487, 12.912, 6.158], [13.461, 3.816, 4.044], [14.293, 10.125, 2.098], [4.316, 9.608, 10.277], [4.889, 13.285, 9.603], [10.514, 3.28, 6.352], [7.705, 10.838, 10.018], [10.375, 8.216, 12.203], [10.428, 8.887, 0.681], [12.438, 11.151, 13.244]], "Te": [[5.385, 12.497, 13.451], [2.511, 6.464, 8.862], [8.401, 14.397, 3.878], [1.471, 7.153, 4.355], [0.345, 8.859, 8.331], [6.504, 6.912, 7.252], [14.491, 14.046, 12.438], [6.717, 6.97, 11.469], [8.907, 2.443, 0.943], [11.975, 3.756, 12.682], [2.925, 8.87, 5.926], [12.971, 8.488, 10.012], [13.793, 3.752, 8.72], [14.212, 7.982, 13.786], [2.277, 6.847, 11.829], [13.908, 1.427, 1.255], [7.104, 0.616, 14.818], [7.205, 4.868, 8.971], [10.042, 7.227, 6.856], [1.143, 11.372, 9.27], [5.929, 8.385, 13.721], [7.223, 2.92, 5.538], [2.107, 13.914, 11.151], [4.705, 4.215, 14.018], [14.188, 1.298, 10.16], [4.565, 0.906, 6.977], [9.692, 8.205, 4.15], [1.616, 10.242, 12.787], [6.11, 5.979, 2.895], [6.061, 12.855, 4.017], [5.707, 2.451, 3.255], [1.918, 0.348, 7.593], [10.921, 9.533, 8.512], [9.676, 5.544, 3.571], [11.165, 12.561, 9.701], [0.944, 12.726, 6.793], [12.747, 6.569, 6.589], [10.058, 5.509, 9.552], [4.158, 9.597, 1.997], [1.662, 11.849, 0.168], [2.495, 3.587, 1.958], [6.496, 8.712, 3.252], [3.09, 11.009, 4.128], [1.626, 6.85, 0.047], [0.683, 3.463, 12.947], [1.553, 1.792, 3.849], [4.097, 4.175, 9.504], [11.28, 0.156, 13.245]]}}, "run_times": ["melt and quench on a learned NEP in LAMMPS, and an anneal on PET-MAD-S 1.6, 6 runs (100 atoms): 733 to 1,394 s each on 4 vCPUs (AMD EPYC, Intel Xeon).", "r²SCAN+rVV10 relaxation in VASP, 6 runs (100 atoms): 451 to 2,323 s each on 16 vCPUs (AMD EPYC, Intel Xeon).", "r²SCAN response to a field in VASP, 4 runs (100 atoms): 2,116 to 2,829 s each on 16 vCPUs (AMD EPYC, Intel Xeon).", "r²SCAN+rVV10 force constants in VASP, 4 runs (100 atoms): 758 to 984 s each on 16 vCPUs (AMD EPYC, Intel Xeon).", "r²SCAN+rVV10 elastic constants in VASP, 6 runs (100 atoms): 873 to 1,524 s each on 16 vCPUs (AMD EPYC, Intel Xeon).", "HSE06 levels in VASP, 4 runs (100 atoms): 172 to 271 s each on 16 vCPUs (AMD EPYC, Intel Xeon).", "r²SCAN optical spectrum in VASP, 4 runs (100 atoms): 529 to 985 s each on 16 vCPUs (AMD EPYC, Intel Xeon)."]}